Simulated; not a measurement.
{"formula": "LaNiIn", "space_group": "P-62m", "property": "Bader charges", "method": {"name": "r²SCAN, with Bader's analysis of the density", "program": "our DFT code", "known_error": "In our tests on over 100 crystals, our DFT code's and VASP's mean charges of an element differed by 0.01 e in the median, and by about 0.3 e at most, in perchlorates, where our DFT code's match a calculation with all the electrons."}, "notes": ["Sites are numbered by element in the order of the structure's list, and are given only where an element's atoms differ by 0.05 e or more.", "A Bader charge is not an oxidation state: in a salt it's usually smaller, and in an alloy it also counts how the atoms share the space.", "Our own script averages the atoms' charges, and gives any maximum of the density on a bond between two like atoms of a non-metal or metalloid to those atoms.", "Electrons between the atoms, as in an electride, count as an atom's unless the density has a maximum there.", "The remaining notes are on the crystal's structure and ground state.", "A real form can lie above another if it is made at high pressure or temperature. DFT can also misrank two forms, as r²SCAN puts rutile above anatase, and hcp Co above bcc."], "caution": "The crystal's structure or ground state is in some doubt; see the notes after the results.", "values": {"mean_charges_e": {"La": 1.3, "Ni": -0.95, "In": -0.35}, "charges_of_unlike_sites_e": {"Ni1": -0.77, "Ni2": -1.04}, "mean_basin_volumes_Å3": {"La": 22.8, "Ni": 20.0, "In": 24.2}}, "structure": {"cell": {"a": 7.587, "c": 4.035}, "sites": [["La", "3f", 0.4177, 0, 0], ["Ni", "1a", 0, 0, 0], ["Ni", "2d", "1/3", "2/3", 0.5], ["In", "3g", 0.7595, 0, 0.5]], "relaxed_in": "r²SCAN", "starting_structure": "a calculated one from the Materials Project"}, "ground_state": {"method": "r²SCAN", "program": "our DFT code", "energy_above_hull_meV_per_atom": 41, "magnetic_order": "none"}, "notes_on_the_results": {"notes": ["The remaining notes are on the crystal's structure and ground state.", "The crystal lies 41 meV per atom above another structure of this formula, one from OQMD in space group C2/m."]}, "run_times": {"this_property": ["Our DFT code, r²SCAN single point with Bader charges (9 atoms, 637 k-points): 35 s on 4 vCPUs (AMD EPYC)."]}}